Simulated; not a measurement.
{"formula": "K3SmF6", "space_group": "P2_1/c", "property": "effective masses", "method": {"name": "r²SCAN without spin–orbit coupling or phonons, as the bare bands' conductivity masses, averaged over each edge's carriers at 300 K", "program": "Our DFT code and BoltzTraP2 26.3.1"}, "notes": ["A carrier's mass is the harmonic mean over directions.", "The distance to the next band is the least at one k-point, among the states within 0.1 eV of the edge.", "A density-of-states mass gives the effective density of states at 300 K, and can lie under the conductivity mass where a band isn't parabolic.", "Real 4f levels, which are left out, can lie within the gap, and then take the place of a band edge.", "Values are capped at 50 mₑ. A heavier mass is only rough, and the interpolation's noise can make it far too light.", "Coordinates of k are in the reciprocal axes of the conventional cell.", "The remaining notes are on the crystal's structure and ground state.", "Sm is calculated as trivalent, with its 4f electrons held in the core, so their moment and levels are left out. Its PAW file is pslibrary's, regenerated with an added f projector that was set by agreement with VASP.", "Sm's empty 4f level may really lie below the conduction band, and narrow the gap.", "The gap in r²SCAN is usually too narrow, unless a real 4f level lies inside it."], "caution": "Some of these results are doubtful; see the notes after them.", "structure": {"cell": {"a": 6.359, "b": 6.632, "c": 10.884, "beta": 123.87}, "sites": [["K", "2a", 0, 0, 0], ["K", "4e", 0.2192, 0.0563, 0.7409], ["Sm", "2d", 0.5, 0, 0.5], ["F", "4e", 0.1623, 0.1802, 0.4472], ["F", "4e", 0.2435, 0.729, 0.4183], ["F", "4e", 0.3997, 0.0698, 0.2715]], "relaxed_in": "r²SCAN", "starting_structure": "a calculated one from the Alexandria database"}, "values": {"electron_mass_mₑ": 0.59, "electron_masses_by_direction_mₑ": {"at 3° from the normal to the ab plane": 0.57, "at 3° from a": 0.59, "along b": 0.6}, "electron_density_of_states_mass_mₑ": 0.58, "effective_density_of_conduction_states_at_300_K_per_cm3": 1.1e+19, "conduction_bottom_at": "Γ", "distance_to_the_next_conduction_band_eV": 1.47, "hole_mass_mₑ": 34, "hole_masses_by_direction_mₑ": {"at 2° from the normal to the ab plane": 21, "along b": 43, "at 2° from a": "over 50"}, "hole_density_of_states_mass_mₑ": 29, "effective_density_of_valence_states_at_300_K_per_cm3": 3.8e+21, "valence_top_at": "zone-boundary point k = (0.5, 0, 0)", "distance_to_the_next_valence_band_eV": 0.0}, "ground_state": {"method": "r²SCAN", "program": "our DFT code", "energy_above_hull_meV_per_atom": 50, "magnetic_order_without_4f_moments": "none"}, "notes_on_the_results": {"notes": ["Holes, whose edge lies at the zone-boundary point k = (0.5, 0, 0): 20.7 mₑ at 2° from the normal to the ab plane, 42.7 along b and 62 at 2° from a, with a harmonic mean of 34.1. Their density-of-states mass, with all bands and valleys, is 28.5 mₑ. At the edge's own wavevector, the next band lies 0.03 eV lower. Among the states within 0.1 eV of the edge, that vertical distance falls to zero."], "on_the_method": {"known_error": "We have no test on bands as narrow as its holes', whose masses depend strongly on the functional, and whose real carriers often hop as small polarons."}}, "run_times": {"this_property": ["Our DFT code, r²SCAN single point with band energies, 5 runs (20 atoms, 24 k-points): from 10 s (bands at 45 k-points) to 23 s (bands at 212 k-points) on 16 vCPUs, summing to 79 s.", "Our DFT code, r²SCAN single point with band energies (20 atoms, 24 k-points, bands at 1 k-point): 21 s on 4 vCPUs (Intel Xeon).", "BoltzTraP2, band interpolation and Boltzmann transport (20 atoms, 23 bands, 354 irreducible k-points): 7 s on 4 vCPUs (Intel Xeon).", "Together these used 23 vCPU-minutes."]}}